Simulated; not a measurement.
{"formula": "Mn3TiO8", "space_group": "P6_3mc", "property": "band gap", "method": {"name": "HSE06, without phonons or spin–orbit coupling", "program": "dft", "known_error": "In our tests on 44 magnetic insulators of 3d metals, HSE06 missed the measured gap, mostly an edge of absorption, by 0.7 eV on average, and was usually too wide."}, "notes": ["The least direct gap is taken within one spin.", "Excitations within a partly filled d shell can absorb light far below this gap.", "The remaining notes are on the crystal's structure and ground state.", "r²SCAN+U can choose the wrong magnetic order, or give one to a crystal that really has none."], "caution": "The crystal's structure or ground state is in some doubt; see the notes after the results.", "values": {"band_gap_eV": 3.34, "gap_type": "indirect", "valence_top_at": "K", "conduction_bottom_at": "M", "least_direct_gap_eV": 3.43, "least_direct_gap_at": "K", "sizes_of_the_largest_moments_within_atomic_spheres_μB": {"Mn": 2.66}}, "structure": {"cell": {"a": 5.686, "c": 8.936}, "sites": [["Mn", "6c", 0.1681, 0.8319, 0], ["Ti", "2b", "1/3", "2/3", 0.2821], ["O", "2a", 0, 0, 0.1032], ["O", "2b", "1/3", "2/3", 0.8908], ["O", "6c", 0.1653, 0.8347, 0.3874], ["O", "6c", 0.4805, 0.5195, 0.1206]], "relaxed_in": "r²SCAN+U (U = 1.7 eV on Mn and 1.4 eV on Ti)", "starting_structure": "a calculated one from the Alexandria database"}, "ground_state": {"method": "r²SCAN+U", "program": "dft", "energy_above_hull_meV_per_atom": 49, "band_gap_eV": 2.17, "magnetic_order": "ferromagnetic"}, "notes_on_the_results": {"notes": ["Both edges belong to the majority spin.", "The remaining notes are on the crystal's structure and ground state.", "Learned potentials relaxed some other structures of this formula and put them higher, and DFT didn't calculate them, so one may still be lower."]}, "run_times": {"this_property": ["HSE06 single point with band energies (24 atoms, 48 k-points, bands at 4 k-points, spin-polarised): 95 s on 16 vCPUs (AMD EPYC)."]}}